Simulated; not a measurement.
{"formula": "Sc2Ir12Si7", "space_group": "P-6", "property": "orbital make-up of the electronic states", "method": {"name": "r²SCAN, with Löwdin's projections of the states", "program": "our DFT code", "known_error": "In our tests on 61 crystals, our DFT code and VASP agreed within 0.05 eV on a centre and 1 point on a share nine times in ten, but another choice of orbitals often changes a share by 10 to 60% of itself, and typically moves a centre by 0.1 eV, or by 0.3 for an early metal's d and 0.7 for a metal's p."}, "notes": ["Our DFT code projects the states on free atoms' orbitals, made orthogonal by Löwdin's method, and our own script averages over energy, so counts and shares are approximate.", "A shell's centre is the mean energy of the middle 80% of its filled states, over all its element's atoms, and its marks are the means around their 10% and 90% points. Its count includes its share of the bonds, so a formally empty shell has one too.", "Energies are from the Fermi level, and states are counted down to −12 eV, or −17 for Sc 3d and Si 3p. A shell may have gaps between its marks, so its centre is a mean and needn't be a level. Weight in a distant band can pull a mark far out, and the centre too.", "Densities of states are of both spins, and are converged to about 5%, except beside narrow peaks and in dips. Those at the Fermi level are averaged over about 0.1 eV, so beside a steep edge they take in its tail.", "The rest of the states lies in shells that aren't named, such as most elements' outer s, or in no orbital, as between the atoms. Most metals' empty p shells aren't projected on, so their neighbours' counts and shares take in part of that weight.", "The d shell of Sc is wide enough to take in part of the neighbours' states, so its weight in the filled states and at the Fermi level can be too high.", "These states are calculated without spin–orbit coupling, which would split Ir 5d."], "structure": {"cell": {"a": 9.644, "c": 3.806}, "sites": [["Sc", "1a", 0, 0, 0], ["Sc", "1d", "1/3", "2/3", 0.5], ["Ir", "3j", 0.1123, 0.4017, 0], ["Ir", "3j", 0.3947, 0.212, 0], ["Ir", "3k", 0.0487, 0.778, 0.5], ["Ir", "3k", 0.5273, 0.0829, 0.5], ["Si", "1e", "2/3", "1/3", 0], ["Si", "3j", 0.0751, 0.6241, 0], ["Si", "3k", 0.2577, 0.0412, 0.5]], "relaxed_in": "r²SCAN", "starting_structure": "a calculated one from the Alexandria database"}, "values": {"filled_shells": {"Sc 3d": {"electrons_per_atom": 1.8, "centre_eV": -2.45, "lower_mark_eV": -6.6, "upper_mark_eV": -0.5}, "Ir 5d": {"electrons_per_atom": 8.1, "centre_eV": -3.42, "lower_mark_eV": -6.4, "upper_mark_eV": -1.1}, "Si 3p": {"electrons_per_atom": 2.8, "centre_eV": -4.92, "lower_mark_eV": -7.4, "upper_mark_eV": -1.5}}, "states_at_the_fermi_level_per_eV_per_atom": 0.26, "mean_states_per_eV_per_atom_in_ranges_from_the_fermi_level": {"−1.5 to 0 eV": 0.71, "−0.3 to 0 eV": 0.28, "0 to 0.3 eV": 0.2, "0 to 1.5 eV": 0.4}, "shares_at_the_fermi_level_percent": {"Ir 5d": 65, "Si 3p": 16, "Sc 3d": 7, "the rest": 12}, "states_at_the_fermi_level_per_eV_per_atom_of_its_element": {"Sc 3d": 0.19, "Ir 5d": 0.3, "Si 3p": 0.13}}, "ground_state": {"method": "r²SCAN", "program": "our DFT code", "energy_above_hull_meV_per_atom": 0, "magnetic_order": "none"}, "notes_on_the_results": {"notes": ["Within 1.5 eV of the Fermi level the density of states, per eV and atom and averaged over about 0.1 eV, is highest (1.27) at −1.40 eV. Within 1.5 eV of the Fermi level it is lowest (0.10) at +0.55 eV."]}, "run_times": {"this_property": ["Our DFT code, r²SCAN single point with density of states (21 atoms, 225 k-points, 1,088-point k-mesh for the density of states): 95 s on 16 vCPUs (Intel Xeon)."]}}